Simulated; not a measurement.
{"formula": "LiPb2OsO6", "space_group": "I4/m", "property": "Bader charges", "method": {"name": "r²SCAN, with Bader's analysis of the density", "program": "our DFT code", "known_error": "In our tests on over 100 crystals, our DFT code's and VASP's mean charges of an element differed by 0.01 e in the median, and by about 0.3 e at most, in perchlorates, where our DFT code's match a calculation with all the electrons."}, "notes": ["A Bader charge is not an oxidation state: in a salt it's usually smaller, and in an alloy it also counts how the atoms share the space.", "Our own script averages the atoms' charges, and gives any maximum of the density on a bond between two like atoms of a non-metal or metalloid to those atoms.", "Electrons between the atoms, as in an electride, count as an atom's unless the density has a maximum there.", "The values leave out spin–orbit coupling.", "The remaining notes are on the crystal's structure and ground state.", "Without a U, r²SCAN can turn an insulating oxide or halide with moments into a metal.", "The magnetic orders were compared without spin–orbit coupling, which is strong on Os, and can change which is lowest.", "r²SCAN can give a metal moments that are too large, or that the real one lacks, and can choose the wrong order."], "values": {"mean_charges_e": {"Li": 0.91, "Pb": 1.51, "Os": 2.66, "O": -1.1}, "mean_basin_volumes_Å3": {"Li": 3.1, "Pb": 18.7, "Os": 9.2, "O": 12.4}}, "structure": {"cell": {"a": 5.477, "c": 8.259}, "sites": [["Li", "2a", 0, 0, 0], ["Pb", "4d", 0, 0.5, 0.25], ["Os", "2b", 0, 0, 0.5], ["O", "4e", 0, 0, 0.2686], ["O", "8h", 0.2081, 0.3213, 0]], "relaxed_in": "r²SCAN", "starting_structure": "a calculated one, made by putting other elements into a structure from the Materials Project or the Crystallography Open Database and relaxing it with the learned potential PET-OMat"}, "ground_state": {"method": "r²SCAN", "program": "our DFT code", "energy_above_hull_meV_per_atom": 0, "magnetic_order": "antiferromagnetic"}, "run_times": {"this_property": ["Our DFT code, r²SCAN single point with Bader charges (20 atoms, 392 k-points, spin-polarised): 30 s on 16 vCPUs (Intel Xeon)."]}}